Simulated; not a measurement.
{"formula": "Gd2RuB6", "space_group": "Pbam", "property": "Mössbauer parameters", "of": {"nucleus": "155Gd"}, "method": {"name": "r²SCAN", "program": "dft", "known_error": "In our tests its isomer shifts missed 17 measured ones by 0.02 mm/s on average, of a range of 0.7."}, "notes": ["The parameters are for atoms at rest. Velocities are for the γ ray of 86.5 keV. The coupling is eQVzz, for the ground level's tabulated quadrupole moment Q of +1270 mb (Stone, IAEA, INDC(NDS)-0833, 2021). A site's number counts its element's sites in the structure's order.", "The isomer shift is against a source in SmPd₃, from the density at the nucleus by a straight line that is fitted to the measured shifts of 17 sites. Thirteen of those sites are in closely related silicides, and none is in an oxide. In our tests on three metals, Vzz was 0.4 to 1.6 times the measured one.", "Spin–orbit coupling is left out, which can move the gradients at and beside Gd. In our tests it moved some heavy elements' by next to nothing, and Bi's in Bi₂Se₃ by over half.", "The gradients are those of the magnetic state, whose order, uneven filling of the orbitals or slight distortion can give a site a gradient or an asymmetry that the structure's symmetry forbids.", "Where the asymmetry is near 1, the signs and Vzz's axis say little.", "The remaining notes are on the crystal's structure and ground state.", "r²SCAN can choose the wrong magnetic order in a metal."], "caution": "The crystal's structure or ground state is in some doubt; see the notes after the results.", "structure": {"cell": {"a": 9.217, "b": 11.56, "c": 3.696}, "sites": [["Gd", "4g", 0.0556, 0.1265, 0], ["Gd", "4g", 0.1755, 0.4133, 0], ["Ru", "4g", 0.1383, 0.6786, 0], ["B", "4h", 0.014, 0.287, 0.5], ["B", "4h", 0.0543, 0.5681, 0.5], ["B", "4h", 0.1152, 0.9681, 0.5], ["B", "4h", 0.1334, 0.8135, 0.5], ["B", "4h", 0.21, 0.232, 0.5], ["B", "4h", 0.2464, 0.5801, 0.5]], "relaxed_in": "r²SCAN", "starting_structure": "a calculated one from the Open Quantum Materials Database"}, "values": {"sites": {"Gd1": {"isomer_shift_mm_per_s": 0.32, "quadrupole_coupling_mm_per_s": -1.87, "Vzz_1e21_V_per_m2": -4.24, "asymmetry": 0.93, "Vzz_axis": "at 45° to its shortest bond (to B)"}, "Gd2": {"isomer_shift_mm_per_s": 0.53, "quadrupole_coupling_mm_per_s": -2.88, "Vzz_1e21_V_per_m2": -6.55, "asymmetry": 0.15, "Vzz_axis": "at 44° to its shortest bond (to B)"}}, "mean_isomer_shift_mm_per_s": 0.42}, "ground_state": {"method": "r²SCAN", "program": "dft", "energy_above_hull_meV_per_atom": 0, "magnetic_order": "ferromagnetic", "kind_of_order_is_decided_in_this_method": false}, "notes_on_the_results": {"notes": ["No hyperfine field is given, since in our tests at Eu and Gd its contact part was 3 to 8 times the whole measured field.", "The remaining notes are on the crystal's structure and ground state.", "The magnetic order is undecided, since the lowest states are too close to rank with confidence."]}, "run_times": {"this_property": ["r²SCAN single point with electric field gradients, 2 runs (36 atoms, spin-polarised): 69 s (144 k-points) and 2.1 min (240 k-points) on 16 vCPUs (AMD EPYC)."]}}